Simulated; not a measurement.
{"material": "amorphous SiO₂/largely crystalline HfO₂ with an oxide layer of 75% Y and 25% Tl", "family": "dipole layers between amorphous silica and largely crystalline hafnia", "design": {"dopant": "Tl", "codopant": "Y", "share": 75}, "added_cations_1e14_per_cm2": {"Tl": 1.81, "Y": 5.44}, "method": "Learned potentials made this structure. NEP89 quenched the two films, and PET-MAD relaxed them, and then, with every mass set to 25 u, melted the middle of the stack at 5000 K, held it at 3200 K for 4.5 ps, cooled it to 1400 K in 9 ps and then to 100 K, and relaxed it. r²SCAN at 500 eV (PAW, Γ point, dipole correction) then relaxed it for up to 12 steps, towards 0.12 eV/Å. Atoms tagged 0 stayed where the potentials put them, and those tagged 2 moved as one body. The undoped stacks' and crystalline oxides' values were calculated beforehand in the DFT code, with the same PAW files. A threshold shift is the vacuum step of a blank, which is the same stack with a layer of HfO₂, less this stack's.", "check_against_measurements": "This method missed its check: for six elements, differences between mean shifts were 0.32 V off, where 0.25 was allowed and predicting no change gives 0.44. That supports a large change's direction, and not its size. The other quantities are unchecked. No measured shift was compared for Tl. Measured with Y alone, in other stacks: −0.14 V for 0.1 nm of its oxide, and −0.22 V for 0.7 nm (Zheng et al., IEEE Transactions on Electron Devices, 2022).", "limits": "There is no silicon channel, gate metal or fixed charge, and the layer was put at the interface by hand. The potentials have no explicit long-range electrostatics. PET-MAD's energies favour large dipoles more than r²SCAN's do, so it probably exaggerates differences between layers. The slab's free faces can set its gap. The melt's height is fixed by an assumed volume for each oxide, which the added thickness mostly repeats.", "note": "This is one small glass. Its step scatters from glass to glass by 0.6 to 1.2 V, depending on the layer, so only the mean of many is a prediction. A state's shares are as the DFT code divides it among the atoms, and another division would give other shares.", "zero_of_the_shifts": "The blank only adds HfO₂ to HfO₂, which should shift nothing, yet its vacuum step lies 0.26 ± 0.05 V from that of the stack with no layer, for an unknown cause. So the zero of these shifts is unsure by about that much, and those from the blank were mostly more negative than the measured ones.", "threshold_shift_of_all_cells_V": {"mean": -0.614, "standard_error": 0.071, "cells": 126, "mean_from_the_stack_with_no_layer": -0.345}, "r2SCAN": {"vacuum_step_hafnia_less_silica_eV": -0.456, "slab_gap_eV": 3.996, "highest_filled_state_shares": {"O": 0.91, "Si": 0.01, "Hf": 0.03, "Y": 0.01, "Tl": 0.04}, "lowest_empty_state_shares": {"O": 0.42, "Si": 0.01, "Hf": 0.08, "Y": 0.26, "Tl": 0.22}, "threshold_shift_V": -0.932, "largest_force_left_eV_per_angstrom": 0.037, "dopants": {"Tl": {"effective_coordination_number": 5.12, "oxygen_bond_angstrom": 2.843, "share_of_its_oxygens_on_Si": 0.92, "share_of_its_oxygens_on_Hf": 0.08}, "Y": {"effective_coordination_number": 5.6, "oxygen_bond_angstrom": 2.283, "share_of_its_oxygens_on_Si": 0.44, "share_of_its_oxygens_on_Hf": 0.56}}, "Si_O_Si_bridges": 42, "oxygens_on_one_Si": 12, "O_O_bonds": 0}, "structure_from_the_learned_potentials": {"cell_angstrom": [10.5, 10.5, 29.0], "elements": "O O O Si O O Si Si O O O O O O Si O O Si Si O O O Si O O Si Si Si Si O O O Si Si O O O O O O O O O Si O Si O O O O O O Si Si Si O Si O Si O Si O O Si O Si Si O O O O O O O Hf O O O Hf O O O Hf O O O O Hf Hf Hf O Hf Hf Hf O Hf Hf O Hf O Hf Hf O O O Hf Hf O O O O O Hf O O O Hf O O O Hf Hf O Hf O Hf Hf O O O O O O O O O Hf O O O O O O O O O O O O O O Y Y Y Tl Tl Y O Y Y O O", "tags": "001010111011001110000110000011110101011110001100110011000111111100001100212122211211121222112121112111212212211112122212222121111112221122221212111111111111111111", "positions_angstrom": [[1.993, 1.491, 8.742], [4.124, 2.274, 7.345], [2.488, 9.238, 13.089], [9.264, 4.665, 5.821], [8.642, 8.655, 9.716], [5.684, 2.677, 5.314], [6.206, 10.117, 8.675], [3.807, 4.205, 10.936], [9.747, 10.309, 11.193], [8.797, 4.752, 7.375], [7.041, 9.151, 11.837], [0.986, 5.958, 9.804], [2.145, 7.383, 7.805], [10.11, 0.345, 8.497], [6.537, 5.298, 10.536], [10.496, 8.791, 13.402], [3.519, 3.651, 9.468], [0.971, 0.713, 7.735], [4.201, 2.12, 5.739], [4.209, 0.537, 5.377], [8.827, 8.846, 5.83], [4.487, 2.973, 11.683], [9.926, 9.629, 9.709], [0.707, 1.694, 6.452], [6.186, 9.282, 5.81], [2.077, 8.446, 6.572], [9.853, 7.606, 6.14], [4.667, 9.713, 6.198], [4.542, 2.259, 13.122], [1.274, 6.81, 12.368], [7.44, 4.39, 11.532], [6.673, 4.723, 9.014], [0.854, 7.152, 8.77], [8.914, 3.689, 11.215], [7.365, 2.613, 7.444], [4.948, 5.368, 10.913], [4.688, 10.034, 7.786], [6.274, 0.706, 9.84], [10.18, 4.683, 11.624], [0.716, 8.601, 9.652], [3.545, 0.991, 12.887], [10.065, 7.369, 7.767], [2.804, 2.816, 5.166], [7.881, 3.848, 8.362], [6.076, 1.846, 13.406], [10.043, 10.262, 12.826], [1.689, 9.894, 7.177], [1.978, 3.761, 7.443], [0.823, 0.771, 12.898], [7.168, 6.749, 10.753], [3.549, 8.567, 5.897], [7.71, 10.076, 7.834], [2.228, 0.32, 13.54], [1.041, 5.53, 11.392], [2.926, 2.761, 8.312], [8.186, 3.61, 5.148], [1.425, 3.113, 6.058], [6.073, 8.638, 9.378], [7.923, 6.149, 16.304], [8.744, 0.102, 13.718], [7.239, 8.33, 10.487], [8.909, 2.32, 11.981], [4.141, 3.242, 14.316], [1.429, 8.007, 13.478], [9.304, 6.249, 5.404], [7.235, 2.443, 5.822], [7.643, 9.903, 6.223], [7.726, 0.898, 5.532], [8.872, 3.434, 9.584], [2.405, 4.663, 11.591], [0.268, 4.088, 5.487], [0.856, 7.983, 5.589], [8.288, 4.726, 23.8], [9.445, 8.36, 20.167], [1.744, 2.973, 23.424], [9.405, 1.143, 20.162], [8.286, 1.227, 23.795], [0.272, 9.974, 22.038], [9.658, 8.224, 22.325], [4.067, 1.221, 20.276], [8.135, 7.707, 15.805], [0.27, 2.976, 22.037], [5.462, 8.182, 18.352], [2.123, 0.651, 15.106], [1.678, 4.789, 19.394], [2.995, 9.981, 21.841], [4.198, 8.239, 20.118], [1.744, 9.974, 23.426], [1.744, 6.473, 23.42], [6.995, 6.474, 23.428], [9.532, 9.978, 17.999], [2.792, 2.915, 19.742], [4.41, 8.226, 22.322], [2.954, 10.053, 19.805], [3.038, 8.226, 23.792], [8.041, 9.911, 19.648], [8.22, 6.375, 19.687], [4.358, 6.392, 18.361], [6.991, 2.973, 23.424], [7.149, 1.24, 16.178], [8.085, 3.015, 19.626], [0.218, 4.63, 17.811], [0.596, 1.225, 23.852], [6.904, 4.737, 19.84], [3.039, 4.723, 23.79], [9.658, 1.224, 22.325], [0.254, 1.176, 18.619], [5.847, 8.228, 23.852], [5.52, 2.973, 22.034], [6.968, 1.188, 19.583], [4.399, 9.992, 18.319], [9.577, 2.862, 18.199], [5.876, 1.144, 17.767], [2.997, 6.476, 21.836], [4.641, 8.12, 16.403], [5.523, 6.476, 22.038], [4.406, 1.223, 22.324], [0.597, 4.727, 23.85], [7.041, 6.324, 17.769], [8.246, 9.974, 21.841], [6.994, 9.974, 23.424], [9.656, 4.725, 22.325], [8.289, 8.224, 23.798], [5.367, 4.573, 18.46], [0.598, 8.222, 23.851], [2.806, 6.488, 19.722], [0.389, 8.299, 18.633], [4.653, 4.535, 16.474], [9.374, 4.65, 20.172], [6.879, 9.721, 17.812], [4.215, 2.848, 18.329], [8.245, 6.474, 21.842], [0.273, 6.474, 22.03], [5.846, 4.724, 23.849], [1.574, 1.183, 20.095], [1.585, 2.549, 17.952], [4.409, 4.724, 22.32], [5.844, 1.224, 23.851], [2.992, 2.97, 21.837], [3.037, 1.226, 23.8], [1.644, 10.027, 18.062], [8.242, 2.978, 21.84], [1.646, 8.273, 20.141], [5.525, 9.975, 22.032], [4.109, 4.667, 20.191], [7.036, 5.331, 15.196], [4.467, 1.162, 16.303], [6.965, 8.109, 19.778], [1.929, 7.167, 17.884], [9.912, 6.533, 18.502], [9.201, 5.178, 16.565], [3.253, 9.804, 16.408], [7.343, 0.848, 11.899], [3.181, 6.312, 16.282], [3.484, 9.813, 10.387], [6.146, 7.358, 13.881], [6.304, 3.281, 15.369], [1.966, 7.559, 14.914], [8.252, 9.91, 15.956], [3.037, 2.873, 16.259], [6.734, 3.139, 17.826], [1.644, 4.682, 16.406]]}, "structure_after_r2SCAN": {"cell_angstrom": [10.5, 10.5, 29.0], "elements": "O O O Si O O Si Si O O O O O O Si O O Si Si O O O Si O O Si Si Si Si O O O Si Si O O O O O O O O O Si O Si O O O O O O Si Si Si O Si O Si O Si O O Si O Si Si O O O O O O O Hf O O O Hf O O O Hf O O O O Hf Hf Hf O Hf Hf Hf O Hf Hf O Hf O Hf Hf O O O Hf Hf O O O O O Hf O O O Hf O O O Hf Hf O Hf O Hf Hf O O O O O O O O O Hf O O O O O O O O O O O O O O Y Y Y Tl Tl Y O Y Y O O", "tags": "001010111011001110000110000011110101011110001100110011000111111100001100212122211211121222112121112111212212211112122212222121111112221122221212111111111111111111", "positions_angstrom": [[1.993, 1.491, 8.742], [4.124, 2.274, 7.345], [2.502, 9.0, 12.978], [9.264, 4.665, 5.821], [8.652, 8.61, 9.637], [5.684, 2.677, 5.314], [6.205, 10.077, 8.664], [3.828, 4.146, 10.921], [9.729, 10.185, 11.192], [8.797, 4.752, 7.375], [7.043, 9.022, 11.772], [0.984, 5.94, 9.788], [2.145, 7.383, 7.805], [10.11, 0.345, 8.497], [6.544, 5.227, 10.531], [10.523, 8.657, 13.471], [3.543, 3.682, 9.427], [0.971, 0.713, 7.735], [4.201, 2.12, 5.739], [4.209, 0.537, 5.377], [8.827, 8.846, 5.83], [4.495, 2.872, 11.602], [9.924, 9.597, 9.679], [0.707, 1.694, 6.452], [6.186, 9.282, 5.81], [2.077, 8.446, 6.572], [9.853, 7.606, 6.14], [4.667, 9.713, 6.198], [4.491, 2.03, 12.969], [1.215, 6.668, 12.358], [7.444, 4.322, 11.527], [6.638, 4.66, 9.008], [0.854, 7.152, 8.77], [8.903, 3.599, 11.2], [7.365, 2.613, 7.444], [4.965, 5.316, 10.947], [4.688, 10.034, 7.786], [6.267, 0.629, 9.851], [10.185, 4.571, 11.585], [0.728, 8.586, 9.648], [3.519, 0.759, 12.646], [10.065, 7.369, 7.767], [2.804, 2.816, 5.166], [7.881, 3.848, 8.362], [6.012, 1.588, 13.288], [10.055, 10.106, 12.816], [1.689, 9.894, 7.177], [1.978, 3.761, 7.443], [0.851, 0.587, 12.831], [7.231, 6.658, 10.646], [3.549, 8.567, 5.897], [7.71, 10.076, 7.834], [2.265, 0.086, 13.412], [1.031, 5.42, 11.35], [2.926, 2.761, 8.312], [8.186, 3.61, 5.148], [1.425, 3.113, 6.058], [6.096, 8.565, 9.303], [7.985, 5.572, 16.149], [8.745, -0.077, 13.672], [7.263, 8.24, 10.414], [8.899, 2.216, 11.933], [4.018, 2.898, 14.205], [1.436, 7.824, 13.474], [9.304, 6.249, 5.404], [7.235, 2.443, 5.822], [7.643, 9.903, 6.223], [7.726, 0.898, 5.532], [8.87, 3.408, 9.564], [2.413, 4.586, 11.561], [0.268, 4.088, 5.487], [0.856, 7.983, 5.589], [8.312, 4.102, 23.607], [9.471, 7.747, 19.965], [1.768, 2.349, 23.231], [9.436, 0.515, 19.975], [8.31, 0.602, 23.602], [0.297, 9.35, 21.845], [9.683, 7.599, 22.132], [4.107, 0.599, 20.067], [8.213, 7.127, 15.639], [0.295, 2.351, 21.844], [5.497, 7.585, 18.165], [2.201, 0.309, 14.993], [1.711, 4.209, 19.229], [3.02, 9.357, 21.648], [4.227, 7.646, 19.922], [1.769, 9.35, 23.233], [1.769, 5.848, 23.226], [7.02, 5.849, 23.234], [9.56, 9.379, 17.803], [2.797, 2.321, 19.568], [4.435, 7.602, 22.129], [2.986, 9.454, 19.608], [3.063, 7.602, 23.599], [8.069, 9.299, 19.47], [8.269, 5.777, 19.497], [4.396, 5.803, 18.18], [7.016, 2.349, 23.231], [7.167, 0.654, 16.035], [8.095, 2.404, 19.443], [0.238, 4.002, 17.666], [0.62, 0.6, 23.659], [6.941, 4.148, 19.666], [3.063, 4.099, 23.597], [9.683, 0.6, 22.132], [0.274, 0.574, 18.443], [5.872, 7.603, 23.659], [5.545, 2.348, 21.841], [6.998, 0.571, 19.411], [4.412, 9.382, 18.095], [9.57, 2.235, 18.017], [5.883, 0.529, 17.608], [3.022, 5.851, 21.643], [4.703, 7.536, 16.194], [5.547, 5.851, 21.845], [4.43, 0.599, 22.131], [0.622, 4.102, 23.657], [7.112, 5.753, 17.601], [8.271, 9.35, 21.648], [7.018, 9.35, 23.231], [9.681, 4.1, 22.132], [8.313, 7.6, 23.605], [5.38, 3.974, 18.324], [0.622, 7.597, 23.658], [2.833, 5.908, 19.538], [0.427, 7.704, 18.445], [4.702, 3.979, 16.356], [9.416, 4.03, 19.954], [6.907, 9.119, 17.632], [4.211, 2.254, 18.163], [8.27, 5.85, 21.649], [0.297, 5.849, 21.837], [5.871, 4.1, 23.656], [1.604, 0.578, 19.904], [1.565, 2.005, 17.8], [4.434, 4.1, 22.127], [5.869, 0.599, 23.658], [3.016, 2.345, 21.644], [3.062, 0.601, 23.607], [1.675, 9.447, 17.858], [8.267, 2.353, 21.647], [1.662, 7.677, 19.962], [5.549, 9.351, 21.838], [4.129, 4.065, 20.014], [7.065, 4.783, 15.051], [4.527, 0.62, 16.108], [6.987, 7.502, 19.598], [2.002, 6.614, 17.71], [9.981, 5.928, 18.326], [9.236, 4.569, 16.404], [3.273, 9.23, 16.174], [7.372, 0.69, 11.849], [3.22, 5.752, 16.114], [3.546, 9.428, 10.348], [6.226, 6.825, 13.858], [6.314, 2.742, 15.294], [2.033, 7.362, 14.886], [8.295, 9.365, 15.802], [3.041, 2.318, 16.131], [6.734, 2.53, 17.683], [1.686, 4.154, 16.278]]}, "run_times": ["melt and quench of 2 cells with the learned potential PET-MAD, 64 runs (162 atoms): 1,993 to 5,493 s each on 4 vCPUs (AMD EPYC, Intel Xeon).", "r²SCAN relaxation, 126 runs (162 atoms): 98 to 1,571 s each on 16 vCPUs (AMD EPYC, Intel Xeon).", "HSE06 single point, 3 runs (162 atoms): 834 to 1,563 s each on 16 vCPUs (Intel Xeon)."]}